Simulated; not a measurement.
{"material": "amorphous SiO₂/largely crystalline HfO₂ with an oxide layer of 75% Zr and 25% Ge", "family": "dipole layers between amorphous silica and largely crystalline hafnia", "design": {"dopant": "Zr", "codopant": "Ge", "share": 25}, "added_cations_1e14_per_cm2": {"Ge": 1.81, "Zr": 5.44}, "method": "Learned potentials made this structure. NEP89 quenched the two films, and PET-MAD relaxed them, and then, with every mass set to 25 u, melted the middle of the stack at 5000 K, held it at 3200 K for 4.5 ps, cooled it to 1400 K in 9 ps and then to 100 K, and relaxed it. r²SCAN at 500 eV (PAW, Γ point, dipole correction) then relaxed it for up to 12 steps, towards 0.12 eV/Å. Atoms tagged 0 stayed where the potentials put them, and those tagged 2 moved as one body. The undoped stacks' and crystalline oxides' values were calculated beforehand in the DFT code, with the same PAW files. A threshold shift is the vacuum step of a blank, which is the same stack with a layer of HfO₂, less this stack's.", "check_against_measurements": "This method missed its check: for six elements, differences between mean shifts were 0.32 V off, where 0.25 was allowed and predicting no change gives 0.44. That supports a large change's direction, and not its size. The other quantities are unchecked. No measured shift was compared for Ge. No measured shift was compared for Zr.", "limits": "There is no silicon channel, gate metal or fixed charge, and the layer was put at the interface by hand. The potentials have no explicit long-range electrostatics. PET-MAD's energies favour large dipoles more than r²SCAN's do, so it probably exaggerates differences between layers. The slab's free faces can set its gap. The melt's height is fixed by an assumed volume for each oxide, which the added thickness mostly repeats.", "note": "This is one small glass. Its step scatters from glass to glass by 0.6 to 1.2 V, depending on the layer, so only the mean of many is a prediction. A state's shares are as the DFT code divides it among the atoms, and another division would give other shares.", "zero_of_the_shifts": "The blank only adds HfO₂ to HfO₂, which should shift nothing, yet its vacuum step lies 0.26 ± 0.05 V from that of the stack with no layer, for an unknown cause. So the zero of these shifts is unsure by about that much, and those from the blank were mostly more negative than the measured ones. This layer's mean shift is negative from the blank and positive from the stack with no layer, so the calculation doesn't show which way it moves a threshold.", "threshold_shift_of_all_cells_V": {"mean": -0.097, "standard_error": 0.07, "cells": 127, "mean_from_the_stack_with_no_layer": 0.168}, "r2SCAN": {"vacuum_step_hafnia_less_silica_eV": -0.963, "slab_gap_eV": 4.156, "highest_filled_state_shares": {"Si": 0.0, "O": 0.96, "Hf": 0.04, "Zr": 0.0, "Ge": 0.0}, "lowest_empty_state_shares": {"Si": 0.03, "O": 0.54, "Hf": 0.12, "Zr": 0.11, "Ge": 0.2}, "threshold_shift_V": -0.954, "largest_force_left_eV_per_angstrom": 1.197, "dopants": {"Ge": {"effective_coordination_number": 4.2, "oxygen_bond_angstrom": 1.776, "share_of_its_oxygens_on_Si": 0.38, "share_of_its_oxygens_on_Hf": 0.62}, "Zr": {"effective_coordination_number": 4.85, "oxygen_bond_angstrom": 2.048, "share_of_its_oxygens_on_Si": 0.39, "share_of_its_oxygens_on_Hf": 0.57}}, "Si_O_Si_bridges": 42, "oxygens_on_one_Si": 12, "O_O_bonds": 0}, "structure_from_the_learned_potentials": {"cell_angstrom": [10.5, 10.5, 29.0], "elements": "Si Si O O Si O Si O O O O O Si O O O Si O O O O Si O O Si O O O O O Si O O O O O O Si O O Si O O O Si O O O O O O Si O Si O O O Si O Si Si O Si Si Si Si Si O Si O Si O O O O Hf O Hf O O Hf O O Hf Hf Hf O Hf Hf O Hf O O O O O O O O Hf Hf O O O Hf Hf O Hf O O O O O Hf O O Hf Hf O O O Hf O O O O O Hf O O O Hf Hf O O O O Hf Hf Hf O O O O Zr O O O O Ge O Zr O O O Zr O O O O O Zr Zr Ge O Zr O O", "tags": "111011001010100101001111001110011000111011100111001000000111101000000110222122221111121121111222212122212212221121122211112111211122212211212121111111111111111111111111", "positions_angstrom": [[9.193, 6.789, 11.551], [0.745, 4.529, 11.479], [9.386, 7.482, 10.08], [8.092, 8.083, 7.687], [0.18, 2.763, 9.022], [4.791, 8.055, 14.687], [3.524, 4.917, 7.712], [3.116, 3.634, 6.768], [2.707, 9.217, 10.914], [4.098, 6.416, 5.22], [4.417, 3.995, 11.537], [0.769, 2.7, 5.791], [2.736, 0.083, 11.889], [2.774, 8.664, 6.19], [2.64, 6.227, 7.353], [7.606, 1.393, 9.611], [5.498, 5.743, 5.853], [0.342, 4.066, 9.978], [1.29, 6.825, 5.265], [4.812, 10.078, 5.784], [5.079, 9.233, 10.165], [3.572, 5.382, 11.915], [10.266, 5.704, 11.982], [3.386, 0.937, 10.613], [6.309, 0.128, 5.978], [5.06, 5.32, 7.359], [6.276, 7.089, 9.814], [4.266, 6.731, 11.336], [3.607, 4.384, 9.216], [6.863, 2.955, 7.422], [2.055, 2.389, 6.747], [5.197, 2.213, 9.248], [6.17, 8.19, 12.309], [10.346, 6.828, 7.606], [1.585, 2.335, 8.306], [8.13, 5.674, 8.7], [8.639, 0.52, 11.914], [8.604, 1.717, 10.818], [5.022, 0.44, 15.8], [6.619, 6.899, 5.796], [0.991, 2.966, 14.223], [10.063, 1.687, 10.059], [7.351, 8.332, 14.689], [3.594, 10.123, 8.219], [2.75, 7.057, 5.959], [6.259, 4.376, 9.923], [7.806, 5.866, 11.436], [5.782, 2.67, 13.55], [6.418, 1.572, 5.219], [9.166, 7.465, 5.365], [8.186, 3.065, 11.585], [3.431, 10.082, 6.613], [10.021, 4.987, 5.854], [7.791, 7.989, 6.079], [2.642, 0.963, 6.249], [6.151, 4.342, 5.245], [6.517, 0.387, 7.564], [5.379, 7.843, 10.931], [9.225, 7.891, 12.764], [3.696, 10.008, 9.821], [4.825, 3.622, 9.975], [9.66, 3.036, 7.774], [7.086, 5.714, 9.924], [9.029, 7.041, 8.526], [10.364, 6.546, 5.995], [6.956, 3.012, 5.789], [6.589, 1.735, 8.449], [8.534, 3.008, 5.392], [9.867, 3.431, 6.2], [0.771, 3.408, 12.644], [6.119, 7.687, 13.844], [7.341, 9.453, 5.526], [5.999, 7.376, 23.775], [8.391, 9.125, 21.767], [3.192, 0.376, 23.722], [6.901, 2.35, 19.787], [5.67, 2.126, 21.964], [9.808, 0.372, 22.253], [5.998, 0.376, 23.775], [3.142, 9.127, 21.765], [6.766, 6.122, 19.489], [6.08, 2.265, 17.917], [9.963, 3.921, 20.18], [5.411, 9.249, 19.508], [9.197, 2.927, 16.097], [7.143, 9.125, 23.352], [8.406, 4.457, 17.027], [10.38, 1.992, 19.383], [4.557, 7.376, 22.248], [3.361, 5.489, 13.508], [1.366, 8.93, 19.883], [2.137, 5.274, 11.253], [7.005, 0.108, 19.333], [5.67, 5.625, 21.963], [3.141, 2.127, 21.766], [0.75, 0.373, 23.778], [3.141, 5.629, 21.766], [0.377, 3.881, 15.37], [8.44, 3.877, 23.727], [4.582, 3.708, 17.852], [1.895, 5.623, 23.353], [5.999, 3.877, 23.776], [0.42, 9.124, 21.965], [6.14, 6.02, 13.94], [7.144, 5.625, 23.353], [1.894, 2.124, 23.353], [0.118, 1.63, 17.332], [7.144, 2.125, 23.353], [0.749, 3.874, 23.781], [3.19, 3.876, 23.721], [4.845, 7.259, 20.089], [0.386, 9.042, 18.173], [8.391, 2.127, 21.768], [3.6, 6.776, 18.529], [1.636, 0.47, 19.731], [3.191, 7.376, 23.724], [9.807, 7.374, 22.253], [4.558, 3.877, 22.249], [4.545, 0.425, 20.193], [3.422, 7.098, 16.517], [0.28, 5.649, 17.951], [1.105, 5.104, 19.615], [0.419, 5.624, 21.966], [9.587, 6.673, 15.601], [2.076, 9.956, 16.067], [10.055, 7.768, 20.191], [0.418, 2.124, 21.968], [0.163, 10.254, 16.665], [3.412, 2.144, 17.719], [10.486, 1.613, 14.441], [0.751, 7.374, 23.778], [1.896, 9.122, 23.352], [9.807, 3.873, 22.254], [8.633, 9.798, 17.37], [8.44, 7.376, 23.727], [8.44, 0.374, 23.726], [2.021, 7.006, 19.791], [8.718, 9.067, 19.302], [4.558, 0.377, 22.25], [3.116, 1.806, 19.615], [5.669, 9.127, 21.962], [9.689, 0.203, 20.164], [8.391, 5.628, 21.768], [8.518, 2.168, 18.633], [4.312, 1.745, 14.447], [8.231, 6.909, 18.23], [9.958, 9.362, 14.823], [4.6, 4.066, 15.835], [3.364, 8.917, 18.528], [9.018, 7.893, 14.565], [7.068, 8.104, 19.923], [10.031, 0.152, 13.207], [8.013, 1.35, 15.765], [2.904, 4.935, 18.447], [4.662, 3.318, 19.952], [4.337, 5.875, 15.139], [3.688, 0.287, 13.165], [8.351, 3.75, 14.398], [2.521, 2.561, 14.41], [5.418, 5.741, 18.051], [1.616, 3.134, 19.591], [7.133, 3.99, 13.047], [3.872, 9.223, 16.387], [9.256, 5.941, 17.208], [7.14, 4.262, 19.886], [6.904, 0.493, 17.136], [1.191, 0.259, 12.298], [5.688, 9.219, 17.523]]}, "structure_after_r2SCAN": {"cell_angstrom": [10.5, 10.5, 29.0], "elements": "Si Si O O Si O Si O O O O O Si O O O Si O O O O Si O O Si O O O O O Si O O O O O O Si O O Si O O O Si O O O O O O Si O Si O O O Si O Si Si O Si Si Si Si Si O Si O Si O O O O Hf O Hf O O Hf O O Hf Hf Hf O Hf Hf O Hf O O O O O O O O Hf Hf O O O Hf Hf O Hf O O O O O Hf O O Hf Hf O O O Hf O O O O O Hf O O O Hf Hf O O O O Hf Hf Hf O O O O Zr O O O O Ge O Zr O O O Zr O O O O O Zr Zr Ge O Zr O O", "tags": "111011001010100101001111001110011000111011100111001000000111101000000110222122221111121121111222212122212212221121122211112111211122212211212121111111111111111111111111", "positions_angstrom": [[9.248, 6.722, 11.417], [0.859, 4.531, 11.473], [9.475, 7.484, 10.009], [8.092, 8.083, 7.687], [0.19, 2.747, 9.017], [5.165, 7.653, 14.499], [3.524, 4.917, 7.712], [3.116, 3.634, 6.768], [2.504, 9.22, 10.843], [4.098, 6.416, 5.22], [4.482, 3.948, 11.52], [0.769, 2.7, 5.791], [2.492, 0.074, 11.869], [2.774, 8.664, 6.19], [2.64, 6.227, 7.353], [7.61, 1.405, 9.595], [5.498, 5.743, 5.853], [0.459, 4.013, 9.992], [1.29, 6.825, 5.265], [4.812, 10.078, 5.784], [4.974, 9.226, 10.278], [3.669, 5.342, 11.947], [10.284, 5.634, 11.917], [3.241, 0.922, 10.609], [6.309, 0.128, 5.978], [5.06, 5.32, 7.359], [6.199, 7.056, 9.735], [4.363, 6.722, 11.457], [3.616, 4.383, 9.217], [6.863, 2.955, 7.422], [2.055, 2.389, 6.747], [5.182, 2.172, 9.236], [6.428, 8.082, 12.219], [10.346, 6.828, 7.606], [1.585, 2.335, 8.306], [8.13, 5.674, 8.7], [8.592, 0.453, 11.854], [8.647, 1.647, 10.78], [5.451, -0.072, 15.424], [6.619, 6.899, 5.796], [1.187, 2.981, 14.244], [10.083, 1.635, 10.003], [7.732, 7.95, 14.631], [3.594, 10.123, 8.219], [2.75, 7.057, 5.959], [6.265, 4.337, 9.854], [7.855, 5.853, 11.306], [5.882, 2.128, 13.33], [6.418, 1.572, 5.219], [9.166, 7.465, 5.365], [8.315, 3.013, 11.577], [3.431, 10.082, 6.613], [10.021, 4.987, 5.854], [7.791, 7.989, 6.079], [2.642, 0.963, 6.249], [6.151, 4.342, 5.245], [6.517, 0.387, 7.564], [5.43, 7.83, 10.94], [9.293, 7.866, 12.548], [3.586, 9.992, 9.846], [4.834, 3.591, 9.952], [9.66, 3.036, 7.774], [7.053, 5.7, 9.881], [9.029, 7.041, 8.526], [10.364, 6.546, 5.995], [6.956, 3.012, 5.789], [6.589, 1.735, 8.449], [8.534, 3.008, 5.392], [9.867, 3.431, 6.2], [0.972, 3.477, 12.691], [6.52, 7.385, 13.675], [7.341, 9.453, 5.526], [6.584, 6.752, 23.251], [8.976, 8.501, 21.244], [3.776, -0.249, 23.199], [7.412, 1.839, 19.272], [6.255, 1.502, 21.44], [10.393, -0.252, 21.729], [6.583, -0.248, 23.252], [3.727, 8.502, 21.242], [7.659, 5.552, 18.223], [6.779, 1.754, 17.268], [10.564, 3.37, 19.664], [6.041, 8.618, 19.064], [9.378, 2.475, 16.065], [7.728, 8.501, 22.829], [8.796, 4.337, 16.888], [10.987, 1.446, 18.979], [5.142, 6.752, 21.725], [3.588, 5.31, 13.55], [1.957, 8.371, 19.401], [2.22, 5.351, 11.288], [7.542, -0.411, 18.78], [6.255, 5.001, 21.439], [3.726, 1.502, 21.242], [1.334, -0.252, 23.255], [3.726, 5.005, 21.242], [0.396, 3.814, 15.425], [9.024, 3.252, 23.203], [5.234, 3.189, 17.345], [2.479, 4.998, 22.83], [6.583, 3.252, 23.253], [1.004, 8.5, 21.442], [6.518, 5.711, 13.715], [7.729, 5.001, 22.83], [2.479, 1.499, 22.83], [0.683, 1.193, 16.974], [7.728, 1.5, 22.83], [1.334, 3.249, 23.258], [3.774, 3.251, 23.198], [5.52, 6.632, 19.517], [0.939, 8.518, 17.693], [8.976, 1.502, 21.245], [4.145, 6.256, 18.148], [2.21, -0.078, 19.245], [3.776, 6.752, 23.201], [10.392, 6.749, 21.73], [5.143, 3.252, 21.725], [5.124, -0.189, 19.681], [3.69, 6.691, 16.22], [1.053, 5.16, 17.528], [1.744, 4.527, 19.212], [1.004, 4.999, 21.443], [10.359, 6.388, 14.964], [2.609, 9.692, 15.714], [10.66, 7.169, 19.677], [1.003, 1.5, 21.445], [0.715, 9.852, 16.275], [4.061, 1.625, 17.141], [10.726, 1.639, 14.398], [1.336, 6.749, 23.254], [2.48, 8.498, 22.829], [10.392, 3.249, 21.73], [9.188, 9.381, 16.892], [9.025, 6.752, 23.204], [9.025, -0.25, 23.202], [2.607, 6.444, 19.401], [9.368, 8.46, 18.728], [5.143, -0.247, 21.727], [3.722, 1.201, 19.059], [6.254, 8.502, 21.439], [10.261, -0.361, 19.648], [8.976, 5.003, 21.245], [9.119, 1.79, 18.097], [4.393, 1.469, 14.434], [9.202, 6.671, 17.377], [10.369, 9.161, 14.489], [5.111, 3.517, 15.34], [3.913, 8.408, 18.187], [9.441, 7.682, 14.283], [7.734, 7.392, 19.185], [9.771, 0.225, 13.364], [8.584, 0.656, 15.168], [3.646, 4.343, 18.1], [5.348, 2.565, 19.382], [4.811, 5.502, 15.044], [3.536, 0.219, 13.104], [8.26, 3.215, 14.505], [2.704, 2.589, 14.484], [5.951, 5.365, 17.094], [2.255, 2.559, 19.134], [7.114, 3.598, 13.085], [4.302, 8.784, 16.063], [10.208, 5.465, 16.489], [7.556, 3.796, 19.142], [7.335, -0.18, 16.604], [0.986, 0.36, 12.333], [6.21, 8.62, 17.067]]}, "run_times": ["melt and quench of 2 cells with the learned potential PET-MAD, 64 runs (168 atoms): 2,061 to 4,903 s each on 4 vCPUs (AMD EPYC, Intel Xeon).", "r²SCAN relaxation, 128 runs (168 atoms): 101 to 600 s each on 16 vCPUs (AMD EPYC, Intel Xeon).", "HSE06 single point, 4 runs (168 atoms): 434 to 776 s each on 16 vCPUs (AMD EPYC, Intel Xeon)."]}